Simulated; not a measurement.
{"formula": "Sr6CuAg2", "space_group": "C2/m", "property": "Bader charges", "method": {"name": "r²SCAN, with Bader's analysis of the density", "program": "our DFT code", "known_error": "In our tests on over 100 crystals, our DFT code's and VASP's mean charges of an element differed by 0.01 e in the median, and by about 0.3 e at most, in perchlorates, where our DFT code's match a calculation with all the electrons."}, "notes": ["Sites are numbered by element in the order of the structure's list, and are given only where an element's atoms differ by 0.05 e or more.", "A Bader charge is not an oxidation state: in a salt it's usually smaller, and in an alloy it also counts how the atoms share the space.", "Our own script averages the atoms' charges, and gives any maximum of the density on a bond between two like atoms of a non-metal or metalloid to those atoms.", "Electrons between the atoms, as in an electride, count as an atom's unless the density has a maximum there."], "structure": {"cell": {"a": 14.409, "b": 4.351, "c": 11.358, "beta": 92.91}, "sites": [["Sr", "4i", 0.0871, 0, 0.7565], ["Sr", "4i", 0.36, 0, 0.9166], ["Sr", "4i", 0.3613, 0, 0.5557], ["Cu", "2a", 0, 0, 0], ["Ag", "4i", 0.2451, 0, 0.2817]], "relaxed_in": "r²SCAN", "starting_structure": "a calculated one from the Alexandria database"}, "values": {"mean_charges_e": {"Sr": 0.99, "Cu": -1.87, "Ag": -2.02}, "charges_of_unlike_sites_e": {"Sr1": 1.04, "Sr2": 1.17, "Sr3": 0.75}, "mean_basin_volumes_Å3": {"Sr": 32.2, "Cu": 48.2, "Ag": 56.9}}, "ground_state": {"method": "r²SCAN", "program": "our DFT code", "energy_above_hull_meV_per_atom": 47, "magnetic_order": "none"}, "run_times": {"this_property": ["Our DFT code, r²SCAN single point with Bader charges (9 atoms, 288 k-points): 17 s on 16 vCPUs (AMD EPYC)."]}}